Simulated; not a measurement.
{"formula": "C10H13N3O", "space_group": "P-1", "property": "band gap", "method": {"name": "HSE06, without phonons or spin–orbit coupling, but for the values that name the coupling", "program": "dft", "known_error": "In our tests on crystals of molecules or rare-gas atoms, HSE06's gap was 2 to 4.6 eV narrower than our G₀W₀'s and 3.8 narrower than one measured band gap, though 0.3 above one edge of absorption."}, "notes": ["HSE06's band edges were sought on its k-mesh, at points where the ground state's bands lie at or near their edges, and where its own levels pointed to a narrower gap. So a place that symmetry doesn't fix is usually taken from those bands, and is only rough.", "Coordinates of k are in the reciprocal axes of the conventional cell."], "structure": {"cell": {"a": 5.362, "b": 6.066, "c": 15.078, "alpha": 87.69, "beta": 85.57, "gamma": 70.7}, "sites": [["C", "2i", 0.0043, 0.128, 0.1436], ["C", "2i", 0.0183, 0.0085, 0.2359], ["C", "2i", 0.0534, 0.7499, 0.227], ["C", "2i", 0.2133, 0.8715, 0.7036], ["C", "2i", 0.2264, 0.2323, 0.4421], ["C", "2i", 0.2552, 0.0081, 0.0856], ["C", "2i", 0.3054, 0.7462, 0.0785], ["C", "2i", 0.3078, 0.6309, 0.1705], ["C", "2i", 0.4425, 0.242, 0.3866], ["C", "2i", 0.4659, 0.5695, 0.628], ["H", "2i", 0.0238, 0.6862, 0.8499], ["H", "2i", 0.0557, 0.6667, 0.2927], ["H", "2i", 0.1178, 0.266, 0.8044], ["H", "2i", 0.1696, 0.8833, 0.8873], ["H", "2i", 0.1496, 0.7184, 0.0418], ["H", "2i", 0.194, 0.0219, 0.2655], ["H", "2i", 0.244, 0.0904, 0.0195], ["H", "2i", 0.2847, 0.7056, 0.4407], ["H", "2i", 0.3383, 0.4442, 0.1648], ["H", "2i", 0.4243, 0.0341, 0.1151], ["H", "2i", 0.4761, 0.6438, 0.2042], ["H", "2i", 0.4531, 0.2376, 0.6241], ["H", "2i", 0.4927, 0.6641, 0.04], ["O", "2i", 0.2494, 0.6408, 0.6857], ["N", "2i", 0.0447, 0.2296, 0.4887], ["N", "2i", 0.3895, 0.9468, 0.6631], ["N", "2i", 0.4553, 0.6472, 0.4006]], "relaxed_in": "r²SCAN+rVV10", "starting_structure": "a measured one from the Crystallography Open Database"}, "values": {"band_gap_eV": 4.44, "gap_type": "indirect", "valence_top_at": "near k = (0.15, −0.42, 0.36)", "conduction_bottom_at": "near k = (0.4, 0.29, 0.45)", "least_direct_gap_eV": 4.52, "least_direct_gap_at": "zone-boundary point k = (0.5, 0.5, 0)", "band_gap_with_spin_orbit_eV": 4.44}, "ground_state": {"method": "r²SCAN+rVV10", "program": "dft", "energy_above_hull_meV_per_atom": 176, "band_gap_eV": 3.62, "magnetic_order": "none"}, "notes_on_the_results": {"notes": ["Spin–orbit coupling doesn't change the gap in r²SCAN on this structure, and so is taken not to change HSE06's.", "The remaining notes are on the crystal's structure and ground state.", "Its volume ends 5% smaller than in the measured structure from which it began. The calculation leaves out thermal and zero-point expansion."]}, "run_times": {"this_property": ["HSE06 single point with band energies (54 atoms, 12 k-points, bands at 10 k-points): 28 s on 16 vCPUs (AMD EPYC).", "r²SCAN single point, 2 runs (54 atoms): 8 s (24 k-points) and 16 s (96 k-points) on 16 vCPUs (AMD EPYC).", "r²SCAN single point with band energies, 2 runs (54 atoms, 24 k-points): 19 s (bands at 97 k-points) and 19 s (bands at 60 k-points) on 16 vCPUs (AMD EPYC).", "r²SCAN+SOC single point with band energies (54 atoms, 24 k-points, with a search for the band edges over many further k-points): 12 s on 16 vCPUs (AMD EPYC).", "Together these used 27 vCPU-minutes.", "Of these, the runs added for a study of the band edges with spin–orbit coupling (methods run: r²SCAN, r²SCAN+SOC) used 20 vCPU-minutes.", "A calculation may also rest on runs that weren't added for it."]}}